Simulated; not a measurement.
{"formula": "C17H10F4N2", "space_group": "P-1", "property": "effective masses", "method": {"name": "r²SCAN+rVV10 without spin–orbit coupling or phonons, as the bare bands' conductivity masses, averaged over each edge's carriers at 300 K", "program": "The DFT code and BoltzTraP2 26.3.1"}, "notes": ["A carrier's mass is the harmonic mean over directions.", "The distance to the next band is the least at one k-point, among the states within 0.1 eV of the edge.", "A density-of-states mass gives the effective density of states at 300 K, and can lie under the conductivity mass where a band isn't parabolic.", "Values are capped at 50 mₑ. A heavier mass is only rough, and the interpolation's noise can make it far too light.", "Coordinates of k are in the reciprocal axes of the conventional cell.", "The remaining notes are on the crystal's structure and ground state.", "In a crystal of molecules, the gap in r²SCAN+rVV10 was typically 35 to 45% narrower than by G₀W₀ in our tests."], "structure": {"cell": {"a": 8.512, "b": 8.723, "c": 8.984, "alpha": 89.19, "beta": 89.87, "gamma": 111.05}, "sites": [["C", "2i", 0.009, 0.4585, 0.227], ["C", "2i", 0.1049, 0.7871, 0.9343], ["C", "2i", 0.1088, 0.6721, 0.3884], ["C", "2i", 0.1143, 0.6439, 0.8721], ["C", "2i", 0.1401, 0.8058, 0.4822], ["C", "2i", 0.1609, 0.3729, 0.7563], ["C", "2i", 0.1604, 0.4562, 0.2774], ["C", "2i", 0.1879, 0.2201, 0.7033], ["C", "2i", 0.2235, 0.5885, 0.3783], ["C", "2i", 0.2315, 0.8764, 0.0282], ["C", "2i", 0.2491, 0.3443, 0.2336], ["C", "2i", 0.2539, 0.5985, 0.9069], ["C", "2i", 0.2884, 0.8561, 0.5625], ["C", "2i", 0.3729, 0.6433, 0.4599], ["C", "2i", 0.3665, 0.831, 0.0678], ["C", "2i", 0.3774, 0.6913, 0.0054], ["C", "2i", 0.4047, 0.7768, 0.5512], ["H", "2i", 0.0042, 0.8308, 0.9088], ["H", "2i", 0.0541, 0.8699, 0.4962], ["H", "2i", 0.1868, 0.2191, 0.2769], ["H", "2i", 0.2575, 0.337, 0.1127], ["H", "2i", 0.3146, 0.9594, 0.6359], ["H", "2i", 0.3777, 0.3892, 0.2754], ["H", "2i", 0.4631, 0.5828, 0.4486], ["H", "2i", 0.459, 0.9048, 0.1453], ["H", "2i", 0.4801, 0.6502, 0.0327], ["H", "2i", 0.4797, 0.1783, 0.3856], ["N", "2i", 0.0238, 0.4073, 0.708], ["N", "2i", 0.2704, 0.4594, 0.8492], ["F", "2i", 0.0523, 0.0833, 0.7303], ["F", "2i", 0.22, 0.2269, 0.5556], ["F", "2i", 0.2253, 0.017, 0.0836], ["F", "2i", 0.3175, 0.1997, 0.7718]], "relaxed_in": "r²SCAN+rVV10", "starting_structure": "a measured one from the Crystallography Open Database"}, "values": {"electron_mass_mₑ": 9.6, "electron_masses_by_direction_mₑ": {"at 20° from [011]": 6.5, "at 4° from [1−11]": 8.0, "at 25° from [10−1]": 30}, "electron_density_of_states_mass_mₑ": 6.9, "effective_density_of_conduction_states_at_300_K_per_cm3": 4.6e+20, "conduction_bottom_at": "zone-boundary point k = (0, 0.5, 0)", "distance_to_the_next_conduction_band_eV": 0.05, "hole_mass_mₑ": 17, "hole_masses_by_direction_mₑ": {"at 9° from [110]": 7.5, "at 9° from the normal to the ab plane": 28, "at 3° from [1−10]": "over 50"}, "hole_density_of_states_mass_mₑ": 11, "effective_density_of_valence_states_at_300_K_per_cm3": 8.6e+20, "valence_top_at": "zone-boundary point k = (0, 0.5, 0)", "distance_to_the_next_valence_band_eV": 0.21}, "ground_state": {"method": "r²SCAN+rVV10", "program": "dft", "energy_above_hull_meV_per_atom": 308, "magnetic_order": "none"}, "notes_on_the_results": {"notes": ["Holes, whose edge lies at the zone-boundary point k = (0, 0.5, 0): 7.49 mₑ at 9° from [110], 28.5 at 9° from the normal to the ab plane and 230 at 3° from [1−10], with a harmonic mean of 17.3. Their density-of-states mass, with all bands and valleys, is 10.6 mₑ. At the edge's own wavevector, the next band lies 0.34 eV lower. Among the states within 0.1 eV of the edge, that vertical distance falls to about 0.21 eV.", "The remaining notes are on the crystal's structure and ground state.", "Its volume ends 7% smaller than in the measured structure from which it began. The calculation leaves out thermal and zero-point expansion."], "on_the_method": {"known_error": "We have no test on crystals of molecules or on bands as narrow as its electrons' and holes', whose masses depend strongly on the functional, and whose real carriers often hop as small polarons."}}, "run_times": {"this_property": ["r²SCAN+rVV10 single point with band energies, 4 runs (66 atoms, 3×3×3 k-mesh): from 16 s (bands at 61 k-points) to 2.2 min (bands at 320 k-points) on 16 vCPUs, summing to 4.5 min.", "BoltzTraP2, band interpolation and Boltzmann transport (66 atoms, 6 bands, 316 irreducible k-points): 2 s on 4 vCPUs (AMD EPYC).", "Together these used 72 vCPU-minutes."]}}